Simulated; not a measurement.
{"formula": "K3Lu(PO4)2", "space_group": "P2_1/m", "property": "relaxed structure and formation energy", "method": {"name": "r²SCAN", "program": "dft", "known_error": "On oxides and halides in our tests, it missed measured formation enthalpies by 0.07 eV per atom and volumes by 1% on average. Its competing phases and elements may have used any of our builds. Put on one zero, their energies agreed within 0.13 meV per atom in nine of ten, but about one magnetic run in fifty ended in another state."}, "notes": ["A learned potential took the relaxation's first steps, and DFT finished it. No distortion of lower symmetry was looked for, except any that an order of spins or orbitals brings, so the crystal may be unstable against one.", "The hull is built from a list of measured and predicted phases of these elements, in the same method. Most of those were relaxed by a learned potential and then loosely by DFT, which in a few left the potential's cell as it was.", "A label such as K1 counts that element's sites, in the structure's order.", "The formation energy is relative to bcc K, hcp Lu (ferromagnetic in r²SCAN, unlike the real metal; the moments lower that metal by about 25 meV per Lu atom), black P (measured enthalpies usually start from red P or else from white P, which lies higher) and O₂ molecules.", "The gap in r²SCAN is typically 20 to 30% too narrow, by our tests."], "structure": {"cell": {"a": 7.679, "b": 5.605, "c": 9.391, "beta": 92.07}, "sites": [["K", "2e", 0.0012, 0.25, 0.2048], ["K", "2e", 0.2801, 0.25, 0.9223], ["K", "2e", 0.8128, 0.25, 0.5775], ["Lu", "2e", 0.5246, 0.25, 0.2657], ["P", "2e", 0.2825, 0.25, 0.571], ["P", "2e", 0.7275, 0.25, 0.9021], ["O", "2e", 0.1232, 0.25, 0.4705], ["O", "2e", 0.4482, 0.25, 0.4835], ["O", "2e", 0.6645, 0.25, 0.0571], ["O", "2e", 0.9257, 0.25, 0.8994], ["O", "4f", 0.2828, 0.0262, 0.6693], ["O", "4f", 0.3454, 0.5241, 0.1749]], "relaxed_in": "r²SCAN", "before_relaxation": {"source": "a calculated one from the Materials Project", "space_group": "P2_1/m", "cell": {"a": 7.785, "b": 5.648, "c": 9.455, "beta": 91.94}, "sites": [["K", "2e", 0.0003, 0.25, 0.2072], ["K", "2e", 0.2767, 0.25, 0.923], ["K", "2e", 0.8142, 0.25, 0.577], ["Lu", "2e", 0.5245, 0.25, 0.2657], ["P", "2e", 0.2843, 0.25, 0.5717], ["P", "2e", 0.725, 0.25, 0.9018], ["O", "2e", 0.1253, 0.25, 0.4721], ["O", "2e", 0.4485, 0.25, 0.4829], ["O", "2e", 0.6619, 0.25, 0.0573], ["O", "2e", 0.9223, 0.25, 0.8995], ["O", "4f", 0.2847, 0.0255, 0.6703], ["O", "4f", 0.347, 0.5235, 0.1757]]}}, "values": {"formation_energy_eV_per_atom": -2.806, "energy_above_hull_meV_per_atom": 0, "cohesive_energy_eV_per_atom": 5.4, "band_gap_eV": 5.82, "gap_is_direct": true, "least_direct_gap_eV": 5.82, "density_g_per_cm3": 3.96, "volume_Å3_per_atom": 14.43, "magnetic_order": "none", "dimensions_of_bonding": 3, "is_polar": false, "nearest_neighbours_Å": {"P–O": 1.52, "Lu–O": 2.15, "K–O": 2.62}, "neighbours": {"K1": "9 O at 2.63 to 3.08 Å", "K2": "10 O at 2.69 to 3.30 Å [2 more O at 3.65 Å]", "K3": "9 O at 2.62 to 3.12 Å [2 more O at 3.48 Å]", "Lu": "6 O (1 at 2.15, 4 at 2.21 and 1 at 2.27 Å) [LuO₆ octahedron, angles 85 to 100°]", "P1 and P2": "4 O at 1.52 to 1.56 Å", "O1": "1 P at 1.52 Å and 4 K (1 at 2.62, 1 at 2.63 and 2 at 2.88 Å)", "O2": "1 P at 1.54 Å, 1 Lu at 2.15 Å and 1 K at 2.91 Å", "O3 and O6": "1 P at 1.55 Å, 1 Lu at 2.21 to 2.27 Å and 4 K at 2.84 to 3.30 Å", "O4": "1 P at 1.52 Å and 5 K at 2.72 to 3.12 Å", "O5": "1 P at 1.56 Å, 1 Lu at 2.21 Å and 3 K (1 at 2.69, 1 at 2.86 and 1 at 2.96 Å)"}, "shortest_distances_of_other_pairs_Å": {"K–P": 3.14, "K–K": 3.47, "K–Lu": 3.61}, "lowest_mixture_of_other_formulas": [{"formula": "K3PO4", "space_group": "Pnma", "share_of_atoms": 0.571, "formation_energy_eV_per_atom": -2.393, "structure_is_from": "the Materials Project"}, {"formula": "LuPO4", "space_group": "I4_1/amd", "share_of_atoms": 0.429, "formation_energy_eV_per_atom": -3.261, "structure_is_from": "the Materials Project"}], "energy_above_that_mixture_meV_per_atom": -41}, "measured": ["Measured on K3LuP2O8 (P-3): volume 14.68 Å³/atom (diffraction)."], "notes_on_the_results": {"notes": ["Through its 6 O, Lu shares corners with 6 P. Through its 4 O, each P shares corners with 3 Lu. That count leaves out K.", "Another structure of this formula, a measured one (COD 1539669) in space group P-3, lies 1 meV per atom above the crystal, which counts as a tie, and its volume is about 2% larger.", "The relaxed crystal is itself among the listed phases, one from the Materials Project, and the Materials Project or the COD lists a sample in its space group.", "No moments survive from a start with parallel spins.", "The band gap is direct, at Γ. The valence bands are as high at the zone-boundary point k = (0, 0, 0.5), to within 0.01 eV. Here k is in the reciprocal axes of the conventional cell."]}, "run_times": {"relaxation_and_ground_state": ["r²SCAN single point, 2 runs (28 atoms): 10 s (24 k-points, spin-polarised) and 13 s (96 k-points) on 16 vCPUs (AMD EPYC).", "r²SCAN relaxation (28 atoms, 24 k-points, 6 steps): 15 s on 16 vCPUs (AMD EPYC).", "r²SCAN single point with band energies (28 atoms, 24 k-points, bands at 67 k-points): 19 s on 16 vCPUs (AMD EPYC).", "r²SCAN single point with band energies (28 atoms, 24 k-points, bands at 10 k-points): 26 s on 4 vCPUs (AMD EPYC).", "Together these used 17 vCPU-minutes."]}}